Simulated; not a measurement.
{"formula": "CdSe", "space_group": "P6_3mc", "property": "a first look at the mean thermal expansion and, from orthorhombic up, each axis's", "method": {"name": "quasi-harmonic phonons in a learned potential, starting from the crystal as relaxed in r²SCAN+rVV10", "program": "the learned potential PET-OMAD", "settings": {"potential": "PET-OMAD"}, "run_in": "PET-OMAD", "by_quantity": ["bulk modulus: PET-OMAD, Reuss's bound at 300 K, on a structure that the potential relaxed and DFT didn't", "Grüneisen parameter: PET-OMAD, quasi-harmonic to first order, on a structure that the potential relaxed and DFT didn't, at 300 K", "heat capacity: PET-OMAD, quasi-harmonic to first order, at constant pressure, on a structure that the potential relaxed and DFT didn't, at 300 K", "linear thermal expansion: PET-OMAD, quasi-harmonic to first order, on a structure that the potential relaxed and DFT didn't, at 300 K; a mean over directions", "mean linear thermal expansion: PET-OMAD, quasi-harmonic to first order, on a structure that the potential relaxed and DFT didn't; a mean over directions"], "in_general": "The potential, not DFT, relaxes the crystal, whose phonons are calculated with it pulled and pushed. Grüneisen's relation gives the expansion, at the volume of 0 K. A potential's phonons can change erratically with strain. Which axis expands most is often wrong. The potential gives the forces and stresses. Our own scripts relax the crystal and take its compliance and force constants by finite differences, phonopy interpolates those, and the scripts sum over the modes.", "caveats": ["In our test PET-OMAD ranked the axes rightly for only 11 of 22 crystals. It leaves out electrons, spins, defects, melting and other changes of phase, and any anharmonicity beyond the modes' shift with strain.", "This first-order formula was chosen here over the full quasi-harmonic one because it matched measured expansions better, and this crystal may have been among those compared."]}, "caution": "Some of these results are doubtful; see the notes after them.", "structure": {"cell": {"a": 4.317, "c": 7.041}, "sites": [["Cd", "2b", "1/3", "2/3", 0], ["Se", "2b", "1/3", "2/3", 0.3759]], "relaxed_in": "r²SCAN+rVV10", "starting_structure": "a measured one from the Crystallography Open Database"}, "values": {"mean_linear_thermal_expansion_at_300_K_by_a_learned_potential_in_10⁻⁶/K": 4.8, "mean_linear_thermal_expansion_from_300_to_1000_K_by_a_learned_potential_in_10⁻⁶/K": 5.2, "mean_Grüneisen_parameter_at_300_K_by_a_learned_potential": 0.51, "thermal_pressure_coefficient_at_300_K_by_a_learned_potential_in_MPa/K": 0.72, "Reuss_bulk_modulus_at_300_K_by_a_learned_potential_in_GPa": "49.8 (and 51.0 at 0 K without vibrations)", "heat_capacity_at_constant_pressure_at_300_K_by_a_learned_potential_in_J/(K·mol_of_atoms)": 24.1, "thermal_expansion_along_a_at_300_K_by_a_learned_potential_in_10⁻⁶/K": 3.9, "thermal_expansion_along_b_at_300_K_by_a_learned_potential_in_10⁻⁶/K": 3.9, "thermal_expansion_along_c_at_300_K_by_a_learned_potential_in_10⁻⁶/K": 6.7}, "notes_on_the_results": {"notes": ["Thermal expansion, quasi-harmonic to first order, in the learned potential PET-OMAD, which learned PBEsol. The potential itself relaxed the crystal, to 28.16 Å³ per atom, and every value here is for that structure, which DFT didn't relax. The phonons are on a dense mesh, with the crystal pulled and pushed a little. The axes are those of its cell in P6_3mc, with a = 4.30 and c = 7.02 Å. The values along them are very unsure: the length of our pulls alone can part two equivalent directions by 10 × 10⁻⁶/K, as it did when hcp Zr was treated as orthorhombic. In our test PET-OMAD ranked the axes rightly for only 11 of 22 crystals. It leaves out electrons, spins, defects, melting and other changes of phase, and any anharmonicity beyond the modes' shift with strain.", "At 300 K the mean linear coefficient is 4.8 × 10⁻⁶/K: 3.9 across c and 6.7 along c. The mean coefficient is 1.5 at 100 K, 4.2 at 200 K, 5.0 at 400 K, 5.2 at 500 K, 5.3 at 700 K, 5.3 at 1000 K and 5.3 at 1300 K, and averages 5.2 from 300 to 1000 K. The modes and the stiffness are kept as at 0 K, so a real crystal's coefficient usually rises further when hot.", "At 300 K the coefficient is the mean Grüneisen parameter, 0.51, times the heat capacity, 1.42 J/(K cm³), over three times the bulk modulus, 50.3 GPa by Reuss's bound, all at the volume that zero-point motion gives at 0 K. The first two multiply to the thermal pressure coefficient, by which the pressure rises at fixed volume: 0.72 MPa/K.", "The lowest third of the modes, at 42 cm⁻¹ on average and with 69% of their kinetic energy on Cd, have a Grüneisen parameter of −1.71, and add −5.5 × 10⁻⁶/K to the mean coefficient. For the middle third (139 cm⁻¹, 53% on Cd) those are 1.50 and 4.7, and for the highest (182 cm⁻¹, 72% on Se) 1.85 and 5.6.", "Modes with a negative Grüneisen parameter, which stiffen as the crystal swells, take 5.6 × 10⁻⁶/K from the mean coefficient, which is 54% of what the rest adds. They lie at 40 cm⁻¹ on average, with 69% of their kinetic energy on Cd.", "If the cell were held, the thermal pressure would grow by 0.68 across c and 0.82 along c, in MPa/K. The compliances that turn that into strain, at the volume of 0 K, are S₁₁ + S₁₂ = 12.5, S₁₃ = −5.61 and S₃₃ = 17.4 per TPa.", "Zero-point motion changes the static crystal's volume by +0.34%, and warming to 300 K by a further +0.19%. That takes the bulk modulus from the static crystal's 51.0 GPa to 49.8. The heat capacity at 300 K is 24.1 J/(K·mol of atoms) at constant volume, and 24.1 at constant pressure."], "on_the_method": {"caveats": ["The phonons are on a dense mesh, with the crystal pulled and pushed a little. The axes are those of its cell in P6_3mc, with a = 4.30 and c = 7.02 Å. The values along them are very unsure: the length of our pulls alone can part two equivalent directions by 10 × 10⁻⁶/K, as it did when hcp Zr was treated as orthorhombic."]}}, "run_times": {"this_calculation": ["The learned potential PET-OMAD, relaxation (4 atoms): 8 s on 4 vCPUs (AMD EPYC).", "The learned potential PET-OMAD, relaxation, and quasi-harmonic phonons in supercells (4-atom unit cell): 69 s on 4 vCPUs (AMD EPYC).", "Together these used 5.1 vCPU-minutes."]}}